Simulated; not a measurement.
{"formula": "HfNb3O6", "space_group": "R-3", "property": "Seebeck coefficient against doping and temperature", "of": {"carriers": "holes"}, "method": {"name": "Boltzmann equation at a constant relaxation time, on r²SCAN's bands with spin–orbit coupling", "program": "The DFT code and BoltzTraP2 26.3.1"}, "notes": ["BoltzTraP2 interpolated the bands from 79 k-points that symmetry leaves distinct, and misses further points near the edges by about 1 meV.", "Each mass is that of one parabolic band with as many holes and the same conductivity or Seebeck coefficient. Those are of the holes alone, and count the undoped crystal's own among them.", "The values without an axis are for grains of all orientations side by side.", "While one sign of carrier conducts, the coefficient depends on how the relaxation time changes with energy, and not on its length. The second set of values has scattering in proportion to the density of states, which in doped crystals missed measurements by more, nearly always falling short, and sometimes had the wrong sign.", "The highest power factor is sought among the dopings of 10¹⁷ to 10²¹ per cm³ that give the coefficient the carriers' own sign, and leave the Fermi level within 0.5 eV of the gap.", "Doping only moves the Fermi level in the static crystal's bands, which is crude at 10²¹ per cm³. Phonon drag and polarons are left out, and whether the crystal can be so doped or so heated isn't calculated.", "The remaining notes are on the crystal's structure and ground state.", "The gap in r²SCAN is typically 20 to 30% too narrow, by our tests."], "caution": "Some of these results are doubtful; see the notes after them.", "structure": {"cell": {"a": 8.152, "c": 14.552}, "sites": [["Hf", "6c", 0, 0, 0.2246], ["Nb", "18f", 0.0212, 0.2101, 0.4226], ["O", "18f", 0.0223, 0.2041, 0.6726], ["O", "18f", 0.0818, 0.5043, 0.8306]], "relaxed_in": "r²SCAN", "starting_structure": "a guess, made by putting other elements into another crystal's structure, and relaxing or resizing it with learned potentials"}, "values": {"net_doping_per_cm3": [1e+18, 1e+19, 1e+20, 1e+21], "seebeck_coefficient_microvolt_per_K": {"300 K": [631, 434, 240, 77], "600 K": [708, 509, 312, 122], "900 K": [637, 545, 349, 153]}, "seebeck_coefficient_with_scattering_by_density_of_states_microvolt_per_K": {"300 K": [584, 386, 195, 31], "600 K": [658, 459, 262, 72], "900 K": [647, 500, 303, 107]}, "seebeck_coefficient_by_axis_microvolt_per_K": {"a": {"300 K": [630, 433, 239, 82], "600 K": [711, 512, 315, 127], "900 K": [659, 548, 351, 155]}, "c": {"300 K": [636, 437, 241, 55], "600 K": [693, 494, 296, 99], "900 K": [532, 533, 338, 144]}}, "conductivity_over_relaxation_time_1e18_per_ohm_m_s": {"300 K": [0.0099, 0.099, 0.98, 8.7], "600 K": [0.0082, 0.082, 0.81, 6.8], "900 K": [0.0075, 0.062, 0.61, 5.1]}, "conductivity_over_relaxation_time_by_axis_1e18_per_ohm_m_s": {"a": {"300 K": [0.012, 0.12, 1.2, 11], "600 K": [0.01, 0.1, 1.0, 8.6], "900 K": [0.0093, 0.077, 0.76, 6.5]}, "c": {"300 K": [0.0055, 0.055, 0.55, 4.7], "600 K": [0.0043, 0.043, 0.42, 3.2], "900 K": [0.0039, 0.03, 0.3, 2.4]}}, "undoped_seebeck_coefficient_microvolt_per_K": {"900 K": 279}, "undoped_seebeck_coefficient_with_scattering_by_density_of_states_microvolt_per_K": {"900 K": 503}, "undoped_seebeck_coefficient_by_axis_microvolt_per_K": {"a": {"900 K": 367}, "c": {"900 K": -24}}, "undoped_conductivity_over_relaxation_time_1e18_per_ohm_m_s": {"900 K": 0.0037}, "undoped_conductivity_over_relaxation_time_by_axis_1e18_per_ohm_m_s": {"a": {"900 K": 0.0043}, "c": {"900 K": 0.0025}}, "undoped_carriers_of_each_sign_per_cm3": {"900 K": 4.1e+17}, "fermi_level_below_the_valence_band_top_eV": {"300 K": [-0.13, -0.07, 0.0, 0.11], "600 K": [-0.31, -0.19, -0.07, 0.08], "900 K": [-0.51, -0.34, -0.16, 0.04]}, "conductivity_mass_in_electron_masses": {"300 K": [2.8, 2.8, 2.9, 3.2], "600 K": [3.4, 3.4, 3.5, 4.2], "900 K": [4.6, 4.6, 4.7, 5.5]}, "seebeck_mass_in_electron_masses": {"300 K": [2.9, 2.9, 2.9, 2.7], "600 K": [2.6, 2.6, 2.6, 2.3], "900 K": [2.3, 2.3, 2.3, 2.1]}, "highest_power_factor_over_relaxation_time_1e10_W_per_m_K2_s": {"300 K": 6.9, "600 K": 12, "900 K": 13}, "doping_at_that_power_factor_per_cm3": {"300 K": 3e+20, "600 K": 5e+20, "900 K": 6e+20}, "seebeck_coefficient_at_that_power_factor_microvolt_per_K": {"300 K": 148, "600 K": 178, "900 K": 192}, "gap_of_these_bands_eV": 1.27}, "ground_state": {"method": "r²SCAN", "program": "dft", "energy_above_hull_meV_per_atom": 0, "magnetic_order": "none"}, "notes_on_the_results": {"notes": ["The undoped crystal's own electrons and holes change the coefficient by 10 μV/K or more up to 10¹⁸ per cm³ at 900 K, and the second set's often at heavier doping and lower temperature too. Those values hang on the gap, and on giving electrons and holes the same relaxation time. r²SCAN usually makes a gap too narrow. HSE06 gives these bands a gap of 2.00 eV.", "The bands have a gap of 1.27 eV, against a gap of 1.27 eV without spin–orbit coupling.", "Within 0.3 eV of their top, the valence bands have maxima at Γ (one valley).", "The undoped values hang on the gap, and the coefficient above all on the assumption that electrons and holes have the same relaxation time. At 300 and 600 K the gap is too wide for the sums to give them."], "on_the_method": {"known_error": "In our only tests with gaps over 1 eV in r²SCAN, on three oxides and TiCoSb, whose gaps reach 2.2 eV, it fell short of all 14 measured coefficients, typically by a third."}}, "run_times": {"this_property": ["r²SCAN+SOC single point with band energies, 2 runs (20 atoms, 50 k-points): 28 s (bands at 30 k-points) and 49 s (bands at 89 k-points) on 16 vCPUs (AMD EPYC).", "BoltzTraP2, band interpolation and Boltzmann transport (20 atoms, 13 bands, 79 irreducible k-points): 6 s on 4 vCPUs (AMD EPYC).", "BoltzTraP2, band interpolation and search for valleys (20 atoms, 13 bands, 79 irreducible k-points): 2 s on 4 vCPUs (AMD EPYC).", "Together these used 21 vCPU-minutes."]}}